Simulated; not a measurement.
{"formula": "CrZn3", "space_group": "Cmcm", "property": "altermagnetism and spin splitting", "method": {"name": "r²SCAN", "program": "dft", "known_error": "Its classing of a given order agreed with a second analysis for all 137 antiferromagnets in our tests, so it is as sure as the calculated order and structure."}, "notes": ["In the calculated order, spins are opposed in all of the Cr–Cr pairs at 3.79 Å and in none at 3.95 Å. The real crystal's pattern can be another.", "The remaining notes are on the crystal's structure and ground state.", "r²SCAN puts the magnetic metals Cr, Fe and Co too low in energy beside many of their compounds, so one that has been made can seem unstable, most of all where that element is among its competing phases.", "r²SCAN can give a metal moments that are too large, or that the real one lacks, and can choose the wrong order."], "structure": {"cell": {"a": 5.456, "b": 9.564, "c": 4.352}, "sites": [["Cr", "4c", 0, 0.1724, 0.25], ["Zn", "4c", 0, 0.6624, 0.25], ["Zn", "8g", 0.2542, 0.4194, 0.25]], "relaxed_in": "r²SCAN", "starting_structure": "a calculated one from the Open Quantum Materials Database"}, "values": {"is_altermagnet": false, "largest_spin_moment_within_a_sphere_μB": 3.45}, "ground_state": {"method": "r²SCAN", "program": "dft", "energy_above_hull_meV_per_atom": 64, "magnetic_order": "antiferromagnetic"}, "notes_on_the_results": {"notes": ["It isn't an altermagnet, since a translation takes one spin's atoms to the other's, which makes the two spins' bands the same at every k-point. None of the orders that were searched is one."]}}